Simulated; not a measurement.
{"formula": "C14H15ClN2O2S", "space_group": "P-1", "property": "Bader charges", "method": {"name": "r²SCAN+rVV10, with Bader's analysis of the density", "program": "our DFT code", "known_error": "In our tests on over 100 crystals, our DFT code's and VASP's mean charges of an element differed by 0.01 e in the median, and by about 0.3 e at most, in perchlorates, where our DFT code's match a calculation with all the electrons."}, "notes": ["Sites are numbered by element in the order of the structure's list, and are given only where an element's atoms differ by 0.05 e or more.", "A Bader charge is not an oxidation state: in a salt it's usually smaller, and in an alloy it also counts how the atoms share the space.", "Our own script averages the atoms' charges, and gives any maximum of the density on a bond between two like atoms of a non-metal or metalloid to those atoms.", "The remaining notes are on the crystal's structure and ground state.", "In a crystal of molecules, the gap in r²SCAN+rVV10 was typically 35 to 45% narrower than by G₀W₀ in our tests."], "structure": {"cell": {"a": 7.22, "b": 9.216, "c": 11.935, "alpha": 72.55, "beta": 88.58, "gamma": 69.84}, "sites": [["C", "2i", -0.0013, 0.2747, 0.3287], ["C", "2i", 0.0048, 0.8866, 0.1481], ["C", "2i", 0.1164, 0.9827, 0.1682], ["C", "2i", 0.1222, 0.1894, 0.2482], ["C", "2i", 0.1296, 0.7243, 0.1366], ["C", "2i", 0.1513, 0.6174, 0.3617], ["C", "2i", 0.1828, 0.3042, 0.9127], ["C", "2i", 0.1945, 0.0744, 0.8502], ["C", "2i", 0.2215, 0.5978, 0.2554], ["C", "2i", 0.2361, 0.4993, 0.4685], ["C", "2i", 0.34, 0.9268, 0.8295], ["C", "2i", 0.3792, 0.4565, 0.2578], ["C", "2i", 0.392, 0.3601, 0.4681], ["C", "2i", 0.4652, 0.3373, 0.3636], ["H", "2i", -0.0187, 0.1867, 0.4094], ["H", "2i", 0.0297, 0.7266, 0.3621], ["H", "2i", 0.0716, 0.348, 0.3529], ["H", "2i", 0.0833, 0.5782, 0.0385], ["H", "2i", 0.1475, 0.6452, 0.7152], ["H", "2i", 0.1389, 0.2744, 0.1656], ["H", "2i", 0.1825, 0.5148, 0.5511], ["H", "2i", 0.2511, 0.7367, 0.0823], ["H", "2i", 0.2696, 0.109, 0.2898], ["H", "2i", 0.2989, 0.8205, 0.867], ["H", "2i", 0.3437, 0.9467, 0.7346], ["H", "2i", 0.4281, 0.1508, 0.8661], ["H", "2i", 0.436, 0.4394, 0.176], ["H", "2i", 0.4116, 0.7717, 0.6344], ["H", "2i", 0.4877, 0.9035, 0.8661], ["O", "2i", 0.0192, 0.0924, 0.2213], ["O", "2i", 0.2878, 0.9608, 0.1433], ["N", "2i", 0.009, 0.6671, 0.0752], ["N", "2i", 0.2789, 0.18, 0.8688], ["S", "2i", 0.3078, 0.4078, 0.9525], ["Cl", "2i", 0.4972, 0.2114, 0.6012]], "relaxed_in": "r²SCAN+rVV10", "starting_structure": "a measured one from the Crystallography Open Database"}, "values": {"mean_charges_e": {"C": 0.26, "H": 0.11, "O": -1.2, "N": -1.3, "S": -0.06, "Cl": -0.26}, "charges_of_unlike_sites_e": {"C1": -0.02, "C2": 0.03, "C3": 1.6, "C4": 0.43, "C5": 0.39, "C6": -0.04, "C7": 0.81, "C8": 0.42, "C9": -0.02, "C10": 0.01, "C11": -0.01, "C12": -0.03, "C13": 0.03, "C14": 0.01, "H1": 0.01, "H2": 0.06, "H3": 0.03, "H4": 0.47, "H5": 0.03, "H6": 0.05, "H7": 0.08, "H8": 0.08, "H9": 0.05, "H10": 0.06, "H11": 0.04, "H12": 0.51, "H13": 0.07, "H14": 0.07, "H15": 0.08, "O1": -1.15, "O2": -1.25}, "mean_basin_volumes_Å3": {"C": 9.2, "H": 6.0, "O": 15.1, "N": 13.4, "S": 31.2, "Cl": 30.8}}, "ground_state": {"method": "r²SCAN+rVV10", "program": "our DFT code", "energy_above_hull_meV_per_atom": 210, "magnetic_order": "none"}, "notes_on_the_results": {"notes": ["The basins leave out 5% of the cell, where the density is under 0.001 electrons per bohr³.", "The remaining notes are on the crystal's structure and ground state.", "Its volume ends 6% smaller than in the measured structure from which it began. The calculation leaves out thermal and zero-point expansion."]}, "run_times": {"this_property": ["Our DFT code, r²SCAN+rVV10 single point with Bader charges (70 atoms, 60 k-points): 68 s on 16 vCPUs (Intel Xeon)."]}}